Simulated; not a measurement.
{"formula": "NaMgF3", "space_group": "Pnma", "property": "relaxed structure and ground state", "method": {"name": "BLYP", "program": "dft", "in_general": "The crystal is relaxed with density functional theory in a plane-wave PAW code, using BLYP, a GGA functional, with spin. DFT starts from a learned potential's guess (PET-MAD or PET-OMat) where that lies near the starting structure, and from the starting structure too where the guess goes far. A few collinear magnetic orders are tried wherever a moment survives, and the relaxation keeps the starting symmetry unless such an order lowers it. All this is at 0 K, for perfectly ordered crystals, without zero-point energy, spin–orbit coupling, a Hubbard U or long-range dispersion forces."}, "values": {"volume_Å3_per_atom": 11.89, "density_g_per_cm3": 2.91, "formation_energy_eV_per_atom": -3.39, "band_gap_eV": 6.76, "least_direct_gap_eV": 6.76, "magnetic_order": "none"}, "structure": {"cell": {"a": 5.594, "b": 7.803, "c": 5.448}, "sites": [["Na", "4c", 0.0464, 0.25, 0.4881], ["Mg", "4a", 0, 0, 0], ["F", "4c", 0.4694, 0.25, 0.5927], ["F", "8d", 0.2062, 0.5486, 0.7037]], "relaxed_in": "BLYP", "starting_structure": "a measured one from the Crystallography Open Database", "before_relaxation": {"space_group": "Pnma", "cell": {"a": 5.489, "b": 7.669, "c": 5.362}, "sites": [["Na", "4c", 0.044, 0.25, 0.4906], ["Mg", "4a", 0, 0, 0], ["F", "4c", 0.4727, 0.25, 0.5863], ["F", "8d", 0.2041, 0.547, 0.703]]}}, "measured": ["Measured at 300 K: a = 5.489 Å, b = 7.669 Å and c = 5.362 Å (Mitchell et al., Physics and Chemistry of Minerals, 2007; COD 9010943). The relaxed volume is 5.4% larger. In the measured cell, the relaxed fractional coordinates put every atom within 0.04 Å of its measured place."], "notes_on_the_results": {"notes": ["Relaxed NaMgF₃: space group Pnma, 20 atoms in the primitive cell, 11.89 Å³ per atom, 2.91 g/cm³", "Neighbours: Na has 8 F at 2.32 to 2.76 Å [2 more F at 3.19 to 3.28 Å]. Mg has 6 F at 2.02 Å [MgF₆ octahedron]. F1 has 2 Mg at 2.02 Å (149° apart) and 2 Na at 2.32 and 2.43 Å. F2 has 2 Mg at 2.02 Å (150° apart) and 3 Na (1 at 2.36, 1 at 2.61 and 1 at 2.76 Å). The shortest Na–Mg distance is 3.20 Å, Na–Na 3.82 Å and Mg–Mg 3.90 Å.", "Formation energy: −3.390 eV per atom, from bcc Na (space group Im-3m), hcp Mg (space group P6_3/mmc) and F₂ molecules.", "Magnetism: no moments survive from a start with parallel spins.", "Band gap (BLYP): 6.76 eV, direct, at Γ."]}, "run_times": {"this_calculation": ["The learned potential PET-MAD, first guess at the structure, which DFT may not use (20 atoms): 10 s on 4 vCPUs (AMD EPYC).", "BLYP single point, 2 runs (20 atoms): 7 s (180 k-points) and 8 s (36 k-points, spin-polarised) on 4 vCPUs (AMD EPYC).", "BLYP relaxation (20 atoms, 36 k-points, 8 steps): 23 s on 4 vCPUs (AMD EPYC).", "BLYP single point with band energies, 2 runs (20 atoms, 36 k-points): 3 s (bands at 5 k-points) and 12 s (bands at 74 k-points) on 4 vCPUs (AMD EPYC).", "Together these used 4.2 vCPU-minutes."]}}